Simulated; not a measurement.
{"formula": "LaYAu2Ge2", "space_group": "P3m1", "property": "electric field gradients and quadrupole couplings", "method": {"name": "r²SCAN", "program": "dft", "known_error": "These runs use's own PAW data, which differ from the ground state's."}, "notes": ["The gradients are for atoms at rest. Vzz is the tensor's principal value of largest size. A coupling is the size of eQVzz/h, for the isotope's tabulated quadrupole moment Q (Stone, IAEA, INDC(NDS)-0833, 2021). A site's number counts its element's sites in the structure's order.", "Spin–orbit coupling is left out, which can move the gradients at and beside Au. In our tests it moved some heavy elements' by next to nothing, and Bi's in Bi₂Se₃ by over half."], "caution": "Some of these results are doubtful; see the notes after them.", "structure": {"cell": {"a": 4.455, "c": 7.815}, "sites": [["La", "1a", 0, 0, 0], ["Y", "1a", 0, 0, 0.4945], ["Au", "1b", "1/3", "2/3", 0.2924], ["Au", "1c", "2/3", "1/3", 0.7404], ["Ge", "1b", "1/3", "2/3", 0.7064], ["Ge", "1c", "2/3", "1/3", 0.2253]], "relaxed_in": "r²SCAN", "starting_structure": "a calculated one from the Open Quantum Materials Database"}, "values": {"sites": {"La": {"Vzz_1e21_V_per_m2": -0.45, "asymmetry": 0.0, "isotope": "139La", "quadrupole_coupling_size_MHz": 2.22, "highest_NQR_line_MHz": 0.475}, "Y": {"Vzz_1e21_V_per_m2": 0.48, "asymmetry": 0.0}, "Au1": {"Vzz_1e21_V_per_m2": 28.4, "asymmetry": 0.0, "Vzz_axis": "along c", "isotope": "197Au", "quadrupole_coupling_size_MHz": 376, "highest_NQR_line_MHz": 188}, "Au2": {"Vzz_1e21_V_per_m2": 40.6, "asymmetry": 0.0, "Vzz_axis": "along c", "isotope": "197Au", "quadrupole_coupling_size_MHz": 537, "highest_NQR_line_MHz": 269}, "Ge1": {"Vzz_1e21_V_per_m2": 0.44, "asymmetry": 0.0, "isotope": "73Ge", "quadrupole_coupling_size_MHz": 2.06, "highest_NQR_line_MHz": 0.344}, "Ge2": {"Vzz_1e21_V_per_m2": -1.83, "asymmetry": 0.0, "isotope": "73Ge", "quadrupole_coupling_size_MHz": 8.7, "highest_NQR_line_MHz": 1.45}}}, "ground_state": {"method": "r²SCAN", "program": "dft", "energy_above_hull_meV_per_atom": 0, "magnetic_order": "none"}, "notes_on_the_results": {"notes": ["By Löwdin's projections in the DFT code, Au1's d orbitals hold 9.55 electrons, and dxy + dx²−y² − (dxz + dyz)/2 − dz² is −0.07, with z along the axis of Vzz; Au2's d orbitals hold 9.57 electrons, and dxy + dx²−y² − (dxz + dyz)/2 − dz² is −0.08, with z along the axis of Vzz. These counts move charge from anions to cations, so they compare only between sites with like neighbours, and to about 0.03 electron. A positive imbalance makes Vzz more positive, but uneven p orbitals, which aren't counted, often outweigh it.", "The gradient at Au1 and Au2 is less sure than the known error says. Those of linear gold(I) were 11 to 38% too small, and those of square-planar gold(III) up to 1.9 mm/s off, most of all where the measured one is near zero.", "At La, Y, Ge1 and Ge2, a coarser mesh of k-points may change the gradient by up to a quarter, or by 0.04 × 10²¹ V/m² where it is small."]}, "run_times": {"this_property": ["r²SCAN single point with electric field gradients (6 atoms, 3,564 k-points): 2.9 min on 4 vCPUs (Intel Xeon).", "r²SCAN single point with electric field gradients on a coarser k-mesh as a check (6 atoms, 1,568 k-points): 50 s on 4 vCPUs (Intel Xeon).", "r²SCAN single point (6 atoms, 847 k-points): 29 s on 4 vCPUs (AMD EPYC).", "Together these used 17 vCPU-minutes."]}}